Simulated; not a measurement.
{"film": "amorphous In–Ga–Zn oxide (In:Ga:Zn = 2:1:2)", "defect": "one H in an oxygen vacancy", "series": "Single H atoms in oxygen vacancies in amorphous In–Ga–Zn oxide (In:Ga:Zn = 2:1:2), from site to site", "method": "Plane-wave PAW DFT in our DFT code, at the one k-point (¼, ¼, ¼) and at the film's own fixed lattice. r²SCAN found the structures, with the middle of a smooth cutoff at 330 eV in the searches and then at 540 eV. HSE06, DD-PBE0 and HISS are single points at those structures, at 510 eV. DD-PBE0 has 1/ε∞ = 0.265 of exact exchange, by the film's calculated ε∞, and HISS is a double range-separated hybrid. An even number of electrons was relaxed without spin, and then tested for a lower magnetic state in r²SCAN, but in the hybrids only at saddles with a narrow gap. \"HSE06, relaxed\" is no single point, but has each structure converged again in HSE06. At each charge DFT relaxed starting structures about the site, and for a full shell that stayed there a learned potential proposed more. The lowest form at the site was taken, which needn't be the lowest in the cell. Where hops were searched, it then settled, step by step, into any lower minimum that it reaches with its electrons kept, either over less than 0.2 eV or, if that minimum is no hop away, by a way no higher than its lowest hop. Values are for the settled form unless they say otherwise. Only forms with the H on metal were searched, and a hydroxyl beside trapped electrons may lie lower. Further electrons count as the defect's if a metal within 4.2 Å of the H has a good share of them, so their trap may be a new bond beside it. Some starts at −1 moved metals or an O by 1 to 3 Å to make room for one, and how fast such a form arises is unknown. The learned potential followed up only the first round of those starts, and only where that gave a new or lower form. A formation energy has the Fermi level at the conduction edge, counts O from ½O₂ and H from ½H₂ at rest, and has Kumagai and Oba's correction for a charge's images. A level (q/q′) is the Fermi level at which those charges tie. Levels are counted from the same method's conduction edge in the perfect cell, with its atoms at rest, so a negative one is in the gap and a positive one in the band. That edge is at Γ, from a 2×2×2 mesh. Electrons that spread over more than a quarter of the atoms are the band's, and give no value. Atoms' shares and charges, lengths and harmonic wavenumbers are r²SCAN's. A free energy adds the ideal gas and three modes for each atom that comes or goes, and no other change in the film's vibrations or edges. To see whether the glass itself had relaxed, each full shell's form was undone, with any missing O put back in the best of up to 25 holes. A form one hop away wasn't, and may include such a gain. It's the end of one of the lowest few hops, and others may end lower. In, Ga and Zn count as bonded to O within 2.65, 2.35 and 2.5 Å, and to H within 2.45, 2.2 and 2.25. A bond to O is broken or made if it passes that by 0.15 Å on both sides. Coordinates are in Å from the O, the vacant site, the H or the middle of two H.", "film's_making": "The film is modelled by 7 cubic, periodic and stoichiometric cells of 161 atoms, with no surface and no hydrogen of their own. A learned potential cooled each from a melt, at 10 K/ps from 1,900 to 700 K, at no pressure. 1 more of this film's cells was dropped for beginning to crystallise. r²SCAN relaxed the cells to zero pressure, though a cube keeps a shear stress of about 1 GPa, and aged them: it put a vacancy (neutral, and +2) or a proton at each O, or a hydride beside each metal atom, relaxed, undid that and relaxed again, and kept any form that was over 0.04 eV lower with no O–O or metal–metal bond. A wider search can still find lower ones. A sputtered or ALD film isn't made so, and its structure may differ.", "known_errors": "At 34 sites r²SCAN's search was repeated with twice the effort and another seed. Of their 60 forms, 49 kept their energy within 0.05 eV. Seven came out lower, by up to 0.4 eV (about 30% of r²SCAN's gap), and four higher, by up to 0.75. Forms in five compositions were relaxed again in cells eight times as large, in r²SCAN at the lower cutoff and with no new search. Some bare vacancies then gave their electrons to the band, and fell by 0.4 to 1.5 eV (30% of r²SCAN's gap or more), so the small cell can hold forms that a film wouldn't. They were all three neutral ones whose filled level lay within 0.3 eV of the conduction edge, three of 13 from there to 0.7, and seven of nine at +1 within 0.6, but none of 13 deeper forms. With electrons kept at the defect, 39 levels moved by 0.05 eV (root mean square; 4% of that gap), and 81 formation energies by 0.06, but 20 others, in which more than five atoms move over 0.5 Å, by 0.18 (15%). At the same structures, 16 r²SCAN levels differed in VASP by 0.04 eV, and 40 formation energies by 0.07 (root mean squares; 3 and 5% of the gap). From each method's conduction edge, 29 levels lay on average 0.57 eV higher in r²SCAN than in the RPA with G₀W₀'s edge, and 0.40 higher in HSE06 (19 and 14% of G₀W₀'s gap). DD-PBE0's and HISS's differed from the RPA's by 2 and 5% of it (root mean squares), though their gaps are 17% wider. Those tests were made before starts that rearrange the film were added at −1. With about twice the starts, that form's energy then stayed within 0.05 eV at 11 of 16 sites, fell at two, by up to 0.7 eV (about half of r²SCAN's gap), and rose at three, by up to 0.5. In cells eight times as large, 20 forms with two electrons trapped beside one H were relaxed again too. Five of the nine whose filled level lay over r²SCAN's conduction edge or within 0.3 eV of it gave them to the band, but none of 11 deeper ones. With their electrons kept, their levels moved by 0.05 eV (root mean square; 3% of r²SCAN's gap). ", "lab_check": "We found no measured thermodynamic level or formation energy of this defect in an amorphous film, so those and their trends with composition are unchecked. In crystalline ZnO, r²SCAN makes H on an O site a shallow donor, as is observed. Five of hydrogen's harmonic wavenumbers in crystalline ZnO and In₂O₃ were 5.3% from measured ones in r²SCAN (root mean square, with the stretches' anharmonicity taken out), which just misses our bar of 5%. This defect's two were 8% low and 5% high. HSE06's gap of amorphous InGaZnO₄ is 21% under measured ones, and DD-PBE0's and HISS's are 8 to 9% over.", "cell": {"atoms": "In28 Ga14 Zn28 O91", "side_Å": 12.82, "film's_density_g/cm³": 6.03}, "site": "cell 6, site 87 (In3Zn), an O that was chosen at random, apart from its cell's others", "that_O_in_the_perfect_film": {"its_metals_(and_how_many_O_each_has)": "Zn at 2.01 Å (4 O), In at 2.08 Å (5 O), In at 2.19 Å (6 O), In at 2.24 Å (6 O)", "Bader_charge_e": -1.29, "electron's_potential_energy_over_the_mean_at_O_eV": -0.4, "atoms_within_3.5_Å_xyz": "O 0.00 0.00 0.00; Zn -0.47 1.63 1.08; In 1.47 0.08 -1.47; In -2.13 -0.19 -0.48; In 0.07 -1.84 1.28; O 2.15 -1.13 1.40; O -2.06 -1.57 1.13; O -2.34 1.82 0.35; O -1.94 -1.82 -1.84; O 1.13 2.06 -2.24; O -1.97 1.14 -2.42; O -1.31 1.24 2.82; O 0.56 -0.63 -3.28; O 0.75 3.12 1.25; O -0.29 -1.15 3.28"}, "cell's_gap_eV": {"r²SCAN": 1.3, "HSE06": 2.38, "DD-PBE0": 3.22, "HISS": 3.32, "HSE06, relaxed": 2.44}, "calculated_static_permittivity_in_the_correction": 13.2, "charges": [{"charge": "+1", "starting_structures": "28", "hydrogen_is": "H on metal", "hydrogen": [{"nearest_O_Å": 2.555, "its_metals": "Zn at 1.63 Å (3 O), In at 1.88 Å (5 O)", "Bader_charge_e": -0.44}], "from_the_chosen_site_Å": 0.47, "film's_change": {"furthest_move": "O by 1.92 Å", "move_over_0.5_Å": "7 O, 2 In, 2 Zn and 1 Ga", "bonds_broken": "1 In–O, 2 Ga–O and 4 Zn–O", "bonds_made": "6 In–O, 1 Ga–O and 4 Zn–O"}, "atoms_within_3.5_Å_xyz": "H 0.00 0.00 0.00; Zn -0.54 1.14 1.02; In 1.39 -0.65 -1.09; In -2.24 -0.79 -0.73; O -0.42 -1.65 -1.90; O 2.13 -1.21 0.97; O -2.39 1.27 0.27; O 0.99 0.80 -2.70; O 0.64 2.64 1.25; O -1.38 0.60 2.77; O -2.35 -2.04 0.91; O -0.65 2.85 -1.45; O -2.13 0.61 -2.56; Ga -0.63 1.71 -2.90", "H's_wavenumbers_cm⁻¹": [1791, 702, 501], "formation_energy_eV": {"r²SCAN": 3.15, "HSE06": 3.28, "DD-PBE0": 3.67, "HISS": 3.96, "HSE06, relaxed": 3.31}, "of_which_the_images'_correction_in_r²SCAN_eV": 0.09, "a_lower_form_one_hop_away": {"hop": "from H on metal to a hydroxyl", "barrier_in_r²SCAN_eV": 0.92, "formation_energy_eV": {"r²SCAN": 2.68, "HSE06": 2.66, "DD-PBE0": 3.05, "HISS": 3.37}}, "to_add_for_a_free_energy_eV": {"note": "Those two gases can't be in equilibrium together. In H₂, water sets a far lower potential for O, which wasn't calculated."}}, {"charge": "0", "starting_structures": "7, of which 6 gave electrons to the conduction band", "hydrogen_is": "H on metal", "hydrogen": [{"nearest_O_Å": 2.499, "its_metals": "Zn at 1.64 Å (3 O), In at 2.06 Å (5 O)", "Bader_charge_e": -0.44}], "trapped_electrons": {"of_the_highest_filled_level": "In with 4 O has 30% (and gains 0.48 e), Zn with 3 O has 12% (and gains 0.18 e)", "closest_of_those_metals": "In–Zn at 3.21 Å, against 3.30 in the perfect film"}, "from_the_chosen_site_Å": 1.36, "film's_change": {"furthest_move": "O by 2.93 Å", "move_over_0.5_Å": "3 O and 1 In", "bonds_broken": "1 In–O, 1 Ga–O and 1 Zn–O", "bonds_made": "2 In–O and 1 Zn–O"}, "trapped_electrons'_Kohn–Sham_level_eV": {"r²SCAN": -0.83, "HSE06": -1.48, "DD-PBE0": -2.27, "HISS": -2.12}, "formation_energy_eV": {"r²SCAN": 4.95, "HSE06": 4.88, "DD-PBE0": 4.89, "HISS": 5.19}}, {"charge": "−1", "starting_structures": "74, of which 48 gave electrons to the conduction band and 3 trapped their charge elsewhere in the film", "hydrogen_is": "H on metal", "hydrogen": [{"nearest_O_Å": 2.476, "its_metals": "Zn at 1.61 Å (3 O), In at 2.01 Å (5 O)", "Bader_charge_e": -0.44}], "trapped_electrons": {"of_the_highest_filled_level": "In with 4 O has 24% (and gains 0.76 e), Zn with 3 O has 17% (and gains 0.38 e)", "closest_of_those_metals": "In–Zn at 2.66 Å, against 3.30 in the perfect film"}, "from_the_chosen_site_Å": 1.24, "film's_change": {"furthest_move": "O by 2.96 Å", "move_over_0.5_Å": "1 O and 2 In", "bonds_broken": "1 In–O, 1 Ga–O and 1 Zn–O", "bonds_made": "2 In–O and 1 Zn–O"}, "atoms_within_3.5_Å_xyz": "H 0.00 0.00 0.00; Zn -1.20 0.81 0.69; In 0.55 -0.77 -1.77; O -0.92 -2.06 -1.01; O -0.14 2.46 0.90; Zn 2.64 -0.47 0.77; O 2.54 0.15 -1.15; O 0.33 1.15 -2.69; O -3.05 0.89 -0.05; O -2.11 0.37 2.43; Ga 1.20 2.16 2.17; In -2.94 -1.14 -1.00; O 2.66 1.33 1.52", "H's_wavenumbers_cm⁻¹": [1656, 752, 568], "trapped_electrons'_Kohn–Sham_level_eV": {"r²SCAN": -0.68, "HSE06": -1.33, "DD-PBE0": -2.11, "HISS": -1.89, "HSE06, relaxed": -1.36}, "formation_energy_eV": {"r²SCAN": 4.54, "HSE06": 4.18, "DD-PBE0": 3.83, "HISS": 4.11, "HSE06, relaxed": 4.11}, "of_which_the_images'_correction_in_r²SCAN_eV": 0.07, "to_add_for_a_free_energy_eV": {"note": "Those two gases can't be in equilibrium together. In H₂, water sets a far lower potential for O, which wasn't calculated."}}], "level_(+1/−1)_from_the_conduction_edge_eV": {"r²SCAN": 0.69, "HSE06": 0.45, "DD-PBE0": 0.08, "HISS": 0.08, "HSE06, relaxed": 0.4}, "that_level_with_the_lower_forms_one_hop_away_eV": {"r²SCAN": 0.93, "HSE06": 0.76, "DD-PBE0": 0.39, "HISS": 0.37}, "stable_charge_at_the_conduction_edge,_before_any_hop": {"r²SCAN": "+1", "HSE06": "+1", "DD-PBE0": "+1", "HISS": "+1", "HSE06, relaxed": "+1"}, "those_methods_agree_on_it": true, "formation_energy_of_this_site's_vacancy_with_no_H,_before_any_settling_elsewhere,_by_charge_eV": {"+2": {"r²SCAN": 4.62, "HSE06": 4.77, "DD-PBE0": 5.52, "HISS": 5.76, "HSE06, relaxed": 4.82}, "0": {"r²SCAN": 3.79, "HSE06": 3.47, "DD-PBE0": 3.5, "HISS": 3.79, "HSE06, relaxed": 3.47}}, "energy_of_filling_it_from_H₂,_for_each_H,_with_electrons_at_the_conduction_edge_eV": {"from charge 0 to +1": {"r²SCAN": -0.64, "HSE06": -0.18, "DD-PBE0": 0.17, "HISS": 0.17, "HSE06, relaxed": -0.16}, "from charge +2 to +1": {"r²SCAN": -1.47, "HSE06": -1.49, "DD-PBE0": -1.85, "HISS": -1.8, "HSE06, relaxed": -1.52}}, "notes": ["At charge +1, the film doesn't go back once the defect is undone, but in r²SCAN stays 0.40 eV over where it began.", "At charge 0, in relaxed HSE06, the electrons lie in the conduction band, so there is no value.", "At charge 0, the program warns of gap_may_close in relaxed HSE06.", "At charge 0, relaxing in HSE06 led to another structure, with a move of 2.4 Å, so that has no value."], "note_on_the_runs": "A run of rough relaxations has up to four, with the time of all and the steps of the longest.", "run_times": ["rough r²SCAN relaxations of a search, in our DFT code, 21 runs (161 atoms): 39 to 728 s each on 8 vCPUs (AMD EPYC).", "relaxations with a learned potential, and not DFT, 2 runs (161 atoms): 8 s each on one shared H100.", "rough r²SCAN relaxations of a search, in our DFT code, 30 runs (161 atoms): 143 to 3,230 s each on 4 vCPUs (AMD EPYC, Intel Xeon).", "r²SCAN relaxation and single point, in our DFT code, 4 runs (161 atoms): 144 to 543 s each on 8 vCPUs (AMD EPYC, Intel Xeon).", "single points in HSE06, DD-PBE0, HISS, with the search for lower states, in our DFT code, 2 runs (161 atoms): 37 to 44 s each on one H200.", "HSE06 relaxation and single point, in our DFT code, 2 runs (161 atoms): 20 to 31 s each on one H200.", "r²SCAN force constants by finite differences, in our DFT code, 3 runs (161 atoms): 257 to 263 s each on 8 vCPUs (AMD EPYC, Intel Xeon).", "single points in HSE06, DD-PBE0, HISS, with the search for lower states, in our DFT code, 2 runs (161 atoms): 60 to 119 s each on one H100.", "HSE06 relaxation and single point, in our DFT code, 2 runs (161 atoms): 26 to 74 s each on one H100.", "the molecule O₂ in each method, in our DFT code (2 atoms): 48 s on one H200.", "the molecule H₂ in each method, in our DFT code (2 atoms): 104 s on one H200.", "r²SCAN relaxation and single point, in our DFT code (161 atoms): 12 s on one H200.", "single points in r²SCAN, HSE06, DD-PBE0, HISS, with the search for lower states, in our DFT code (161 atoms): 153 s on one H200.", "single points in HSE06, with the search for lower states, in our DFT code (161 atoms): 38 s on one H200."]}